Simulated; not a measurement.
{"formula": "MoSe2", "space_group": "P6_3/mmc", "property": "a dopant's or impurity's charge states, levels and formation energy", "of": {"defect": "interstitial H"}, "series": ["Guests between the atoms in MoSe2 (P6_3/mmc)", "H between the atoms in different crystals"], "results": {"r²SCAN+rVV10": {"method": {"name": "r²SCAN+rVV10 supercell at one k-point, searched from several starting structures in PBEsol, corrected for its size, and set against HSE06's band edges, with the energies of the states that are stable or nearly so from a larger supercell of 114 atoms at four k-points", "program": "VASP 6.6.1 for the supercells and the alignment of the band edges, and our DFT code for the host's permittivities, gap in HSE06 and competing phases, with our own scripts for the search, the relaxations and the size correction", "known_error": "As it's run here, this method wasn't tested against measurement for this sort of defect. Formation energies were checked only for 8 interstitial 3d metals in Si, and were 0.43 eV (16%) from measured ones on average, and mostly too low.", "formation_energies": "They are VASP's, all lowered by 0.01 eV, which is our DFT code's difference from it on single points at a charge of +1, each with its own elements. That is because VASP's PAW files here are lighter."}, "values": {"host_band_gap_in_HSE06_eV": 1.39, "stable_charges": [1, 0, -1], "transition_levels": [{"charges": "+1/0", "above_valence_band_eV": 1.1, "below_conduction_band_eV": 0.29}, {"charges": "0/-1", "above_valence_band_eV": 1.35, "below_conduction_band_eV": 0.04}], "formation_energy_with_fermi_level_at_valence_band_top_eV": {"+1": 0.85, "0": 1.95, "-1": 3.31}, "formation_energy_with_fermi_level_in_mid_gap_eV": 1.55, "growth_for_these_energies": {"favours_the_defect": "most", "chemical_potentials_from_elements_at_0_K_eV": {"H": -0.71}, "in_equilibrium_with": ["H₂ gas at 1000 K and 1 bar"]}}, "bader_charges": {"method": "Bader's partition of r²SCAN+rVV10's density in our DFT code, on VASP's structures and spins, in units of e. They are usually much smaller than formal charges.", "by_the_cell's_charge": {"+1": {"guest": -0.35, "nearest_neighbours": [{"element": "Mo", "count": 3, "mean_charge": 1.15, "in_the_perfect_crystal": 1.07}]}, "0": {"guest": -0.31, "nearest_neighbours": [{"element": "Mo", "count": 3, "mean_charge": 1.12, "in_the_perfect_crystal": 1.07}]}, "−1": {"guest": -0.3, "nearest_neighbours": [{"element": "Mo", "count": 2, "mean_charge": 1.12, "in_the_perfect_crystal": 1.07}]}}}, "second_code": {"method": "Our DFT code repeated the stable states in r²SCAN+rVV10 as single points on VASP's structures and spins, with its own PAW files and its own energies of the elements. It then searched each for a lower electronic state, with the spin free and the atoms held. The structures, the band edges, any change in a larger supercell and any hydrogen-like estimate are taken from the first calculation, so those aren't checked.", "levels_above_valence_band": {"(+1/0)": {"VASP_eV": 1.1, "dft_eV": 1.11, "difference_as_percent_of_the_gap": 0.6}, "(0/−1)": {"VASP_eV": 1.35, "dft_eV": 1.37, "difference_as_percent_of_the_gap": 1.4}}, "formation_energy_from_the_elements_in_mid_gap": {"VASP_eV": 0.85, "dft_eV": 0.84, "difference_as_percent": -1.8}, "search_by_charge": {"+1": "It found no state more than 0.05 eV lower.", "0": "It found no state more than 0.05 eV lower.", "−1": "It found no state more than 0.05 eV lower."}}, "g0w0": {"method": "Our DFT code ran G₀W₀ from r²SCAN, without spin–orbit coupling, on the host's own cell, with a k-mesh of 5×5×2, and on the defect's closed shells, with the supercell's 54 sites and one k-point. A closed shell's quasiparticle gives the level with the atoms held, and our own code corrects that for the cell's size, taking its charge as a point. It also adds the change that treating the layers as dielectric slabs makes to r²SCAN+rVV10's level in that cell. VASP's energy of the relaxation that follows is added where an electron leaves, and subtracted where one arrives. A level that takes several electrons at once is the mean of its steps. These levels weren't converged in the cell's size or checked against measurements, and a d or f level can depend strongly on the functional from which G₀W₀ starts.", "host's_gap_eV": 1.3, "levels": {"(+1/0)": {"r²SCAN+rVV10's_level_as_percent_of_HSE06's_gap": 79, "G₀W₀'s_level_above_its_valence_band_eV": 1.05, "as_percent_of_its_gap": 81, "steps": [{"from_charge": 1, "to_charge": 0, "G₀W₀'s_level_with_the_atoms_held_eV": 1.15, "r²SCAN+rVV10's_relaxation_energy_eV": 0.11, "doubt": "Relaxed from its copy nearest the initial structure, the final state lies 0.07 eV higher in this supercell, so the relaxation energy is unsure by at least that difference.", "change_in_a_larger_supercell_eV": 0.01}]}, "(0/−1)": {"r²SCAN+rVV10's_level_as_percent_of_HSE06's_gap": 97, "doubt": "Our DFT code warned of this quasiparticle, or it mixes several of r²SCAN's orbitals.", "G₀W₀'s_level_above_its_valence_band_eV": 1.31, "as_percent_of_its_gap": 100, "steps": [{"from_charge": -1, "to_charge": 0, "G₀W₀'s_level_with_the_atoms_held_eV": 1.4, "r²SCAN+rVV10's_relaxation_energy_eV": 0.07, "change_in_a_larger_supercell_eV": -0.16}]}}}}, "HSE06": {"method": {"name": "HSE06 supercell at one k-point, with the atoms relaxed from where r²SCAN+rVV10 left them after a search in PBEsol, and corrected for its size, with r²SCAN+rVV10's changes of energy in a larger supercell of 114 atoms at four k-points", "program": "Our DFT code, after the semilocal runs in VASP 6.6.1, with our own scripts for the search, the relaxations and the size correction", "known_error": "As it's run here, this method wasn't tested against measurement for this sort of defect."}, "values": {"host_band_gap_eV": 1.41, "stable_charges": [1, 0, -1], "transition_levels": [{"charges": "+1/0", "above_valence_band_eV": 0.99, "below_conduction_band_eV": 0.43}, {"charges": "0/-1", "above_valence_band_eV": 1.34, "below_conduction_band_eV": 0.08}]}}, "DD-RSH-CAM": {"method": {"name": "DD-RSH-CAM supercell at one k-point, with the atoms relaxed from where r²SCAN+rVV10 left them after a search in PBEsol, and corrected for its size, with r²SCAN+rVV10's changes of energy in a larger supercell of 114 atoms at four k-points", "program": "Our DFT code, after the semilocal runs in VASP 6.6.1, with our own scripts for the search, the relaxations and the size correction", "known_error": "As it's run here, this method wasn't tested against measurement for this sort of defect."}, "values": {"host_band_gap_eV": 1.38, "stable_charges": [1, 0, -1], "transition_levels": [{"charges": "+1/0", "above_valence_band_eV": 0.96, "below_conduction_band_eV": 0.43}, {"charges": "0/-1", "above_valence_band_eV": 1.29, "below_conduction_band_eV": 0.09}]}}}, "formation_energy_from_the_elements_in_mid_gap": {"about": "The guest comes from its element at 0 K, and any atom that it replaces returns to its own, so no compound limits their chemical potentials. The Fermi level is in the middle of HSE06's gap, and each method has its own lowest charge there. The elements have r²SCAN's structures and magnetic orders in each method, but for weak moments and moves worth under 0.05 eV, and any change that r²SCAN found in a larger supercell is added in each. Unless it's noted otherwise, the r²SCAN and rev-vdW-DF2 values are VASP's, shifted by our DFT code's difference from it on single points in r²SCAN. The HSE06 value comes from the same code and supercells as its levels, with no dispersion forces. The rev-vdW-DF2 value comes from single points in VASP on r²SCAN's structures and spins, at each charge within 0.5 eV of the lowest in r²SCAN. HSE06's and rev-vdW-DF2's formation energies haven't been checked against measurements.", "r²SCAN+rVV10": {"program": "VASP, shifted towards our DFT code", "charge": 1, "energy_eV": 0.84}, "HSE06": {"program": "our DFT code", "charge": 1, "energy_eV": 0.98, "by_charge_with_fermi_level_at_valence_band_top_eV": {"+1": 0.27, "0": 1.26, "−1": 2.6}}, "rev-vdW-DF2": {"program": "VASP, shifted towards our DFT code", "charge": 1, "energy_eV": 0.78}, "agreement": {"on_the_sign": "they agree", "spread_eV": 0.2, "spread_as_percent_of_the_mean_size": 23}}, "explaining_quantities": {"about": "These are for the first supercell, and the charges that came out stable, except those whose energy is only an estimate. Each functional relaxes from the last one's structure, and stops once it's predicted to gain under 8 meV more (16 in r²SCAN, after its first step), so distances may be a few hundredths of an Å off its own minimum, or still the last one's. One k-point can split bonds that should be equal, by as much as 6% for a soft centre in a narrow gap, and so a splitting of that size doesn't show a real distortion. A guest's move off its site may be false too. Orbitals are Kohn–Sham ones at the supercell's one k-point, which misses the band edges, and count from that functional's own valence-band top with no correction for the cell's charge, so they aren't transition levels. The nearest atoms needn't all be bonded.", "host_band_edges_on_r²SCAN+rVV10's_structure_with_the_mean_potentials_aligned": {"r²SCAN+rVV10": {"valence_band_top_eV": 0.0, "conduction_band_bottom_eV": 0.98}, "HSE06": {"valence_band_top_eV": -0.24, "conduction_band_bottom_eV": 1.15}}, "host_static_permittivity_in_r²SCAN_principal_values": [6.8, 16.4, 16.4], "r²SCAN+rVV10": {"moments_and_shares": "within VASP's atomic spheres", "by_charge": {"+1": {"no_atom_moved_in_this_functional": true, "nearest_atoms_Å": {"Mo": [1.91, 1.91, 1.91], "Se": [2.55]}, "largest_move_of_a_host_atom_Å": 0.04, "the_cell's_moment_μB": 0, "highest_filled_orbital": {"eV": -0.28, "percent_on_the_guest": 0}, "lowest_empty_orbital": {"eV": 0.89, "percent_on_the_guest": 1}}, "0": {"no_atom_moved_in_this_functional": true, "nearest_atoms_Å": {"Mo": [1.9, 1.9, 2.05], "Se": [2.54]}, "largest_move_of_a_host_atom_Å": 0.12, "the_cell's_moment_μB": 1, "moment_on_the_guest_μB": -0.01, "highest_filled_orbital": {"eV": 0.78, "percent_on_the_guest": 1}, "lowest_empty_orbital": {"eV": 1.16, "percent_on_the_guest": 0}}, "-1": {"no_atom_moved_in_this_functional": true, "nearest_atoms_Å": {"Mo": [1.84, 1.87, 2.26], "Se": [2.5]}, "largest_move_of_a_host_atom_Å": 0.25, "the_cell's_moment_μB": 0, "highest_filled_orbital": {"eV": 1.01, "percent_on_the_guest": 0}, "lowest_empty_orbital": {"eV": 1.24, "percent_on_the_guest": 0}}}}, "HSE06": {"moments_and_shares": "Hirshfeld's and Voronoi's, in our DFT code", "by_charge": {"+1": {"no_atom_moved_in_this_functional": true, "nearest_atoms_Å": {"Mo": [1.91, 1.91, 1.91], "Se": [2.54]}, "largest_move_of_a_host_atom_Å": 0.04, "the_cell's_moment_μB": 0, "highest_filled_orbital": {"eV": -0.3, "percent_on_the_guest": 0}, "lowest_empty_orbital": {"eV": 1.31, "percent_on_the_guest": 4}}, "0": {"nearest_atoms_Å": {"Mo": [1.82, 1.82, 2.28], "Se": [2.47]}, "largest_move_of_a_host_atom_Å": 0.19, "the_cell's_moment_μB": 1, "moment_on_the_guest_μB": 0.01, "highest_filled_orbital": {"eV": 0.32, "percent_on_the_guest": 6}, "lowest_empty_orbital": {"eV": 1.62, "percent_on_the_guest": 3}}, "-1": {"nearest_atoms_Å": {"Mo": [1.79, 1.86, 2.36], "Se": [2.48]}, "largest_move_of_a_host_atom_Å": 0.26, "the_cell's_moment_μB": 0, "highest_filled_orbital": {"eV": 1.27, "percent_on_the_guest": 3}, "lowest_empty_orbital": {"eV": 1.73, "percent_on_the_guest": 0}}}}, "DD-RSH-CAM": {"moments_and_shares": "Hirshfeld's and Voronoi's, in our DFT code", "by_charge": {"+1": {"no_atom_moved_in_this_functional": true, "nearest_atoms_Å": {"Mo": [1.91, 1.91, 1.91], "Se": [2.54]}, "largest_move_of_a_host_atom_Å": 0.04, "the_cell's_moment_μB": 0, "highest_filled_orbital": {"eV": -0.29, "percent_on_the_guest": 0}, "lowest_empty_orbital": {"eV": 1.31, "percent_on_the_guest": 4}}, "0": {"nearest_atoms_Å": {"Mo": [1.82, 1.83, 2.27], "Se": [2.47]}, "largest_move_of_a_host_atom_Å": 0.19, "the_cell's_moment_μB": 1, "moment_on_the_guest_μB": 0.01, "highest_filled_orbital": {"eV": 0.3, "percent_on_the_guest": 6}, "lowest_empty_orbital": {"eV": 1.6, "percent_on_the_guest": 3}}, "-1": {"nearest_atoms_Å": {"Mo": [1.78, 1.87, 2.31], "Se": [2.49]}, "largest_move_of_a_host_atom_Å": 0.22, "the_cell's_moment_μB": 0, "highest_filled_orbital": {"eV": 1.16, "percent_on_the_guest": 3}, "lowest_empty_orbital": {"eV": 1.72, "percent_on_the_guest": 0}}}}}, "structure": {"host": {"relaxed_in": "r²SCAN+rVV10", "relaxed_by": "our DFT code", "cell": {"a": 3.305, "c": 13.093}, "sites": [["Mo", "2c", "1/3", "2/3", 0.25], ["Se", "4f", "1/3", "2/3", 0.6234]], "starting_structure": "a calculated one from the Materials Project"}, "defect_in_r²SCAN+rVV10": {"supercell_vectors_Å": [[9.916, 0.0, 0.0], [4.958, 8.588, 0.0], [0.0, 0.0, 13.093]], "the_16_nearest_atoms_from_the_guest_by_charge_Å": {"+1": [["Mo", 1.65, 0.95, -0.01], ["Mo", -1.66, 0.94, -0.01], ["Mo", -0.01, -1.91, -0.01], ["Se", -0.01, 1.93, 1.67], ["Se", 1.67, -0.98, 1.67], ["Se", -0.01, 1.93, -1.69], ["Se", 1.67, -0.98, -1.69], ["Se", -1.69, -0.98, 1.67], ["Se", -1.69, -0.98, -1.69], ["Mo", 0.0, 3.82, -0.01], ["Mo", 3.31, -1.92, -0.01], ["Mo", -3.32, -1.92, -0.01], ["Se", 3.29, 1.9, 1.65], ["Se", 3.29, 1.9, -1.67], ["Se", -3.32, 1.9, 1.65], ["Se", -0.01, -3.83, 1.65]], "0": [["Mo", 1.63, 0.97, 0.0], ["Mo", -1.64, 0.96, 0.0], ["Mo", 0.0, -2.05, 0.0], ["Se", 1.64, -0.99, -1.66], ["Se", 1.64, -0.99, 1.67], ["Se", -1.66, -0.99, -1.66], ["Se", -1.66, -1.0, 1.67], ["Se", -0.01, 1.94, -1.69], ["Se", -0.01, 1.94, 1.69], ["Mo", -0.01, 3.82, 0.0], ["Mo", 3.3, -1.94, 0.0], ["Mo", -3.31, -1.94, 0.0], ["Se", 3.28, 1.87, -1.67], ["Se", 3.29, 1.87, 1.67], ["Se", -3.32, 1.87, -1.66], ["Se", -3.32, 1.87, 1.66]], "-1": [["Mo", 1.6, 0.92, 0.01], ["Mo", -1.64, 0.89, 0.01], ["Mo", -0.03, -2.26, 0.01], ["Se", 1.57, -1.07, -1.63], ["Se", 1.58, -1.07, 1.65], ["Se", -0.04, 1.89, -1.68], ["Se", -0.03, 1.89, 1.71], ["Se", -1.64, -1.08, -1.63], ["Se", -1.65, -1.08, 1.66], ["Mo", -0.02, 3.75, 0.01], ["Mo", 3.27, -2.01, 0.01], ["Mo", -3.33, -2.0, 0.01], ["Se", 3.27, 1.79, -1.65], ["Se", 3.27, 1.79, 1.68], ["Se", -3.34, 1.79, -1.64], ["Se", -3.34, 1.79, 1.67]]}}}, "notes": {"on all the methods": ["Charges from +1 to −1 were calculated, in a supercell of 54 atoms whose images lie 9.9 Å apart. There, at one mean-value k-point, away from Γ, VASP relaxed 52 defect structures with PBEsol, and then, with r²SCAN+rVV10, the best at each charge that the defect held. A relaxation stops, often at its first step in the second functional, once it is predicted to gain under 4 meV more in the first or 8 meV in the second (16 after its first step), and that gain is counted. One that runs out of steps may have up to 50 meV left. The size correction (after Kumagai and Oba) uses a static permittivity of 6.8 to 16.4 by axis. That correction takes the crystal as uniform, and served for the search's comparisons of sites, structures and spins in PBEsol and r²SCAN+rVV10, and for relaxation energies. For the formation energies and levels it was then replaced, in each functional and supercell, by a like correction for a Gaussian charge in a stack of dielectric slabs, one for each layer, with 0.6 Å of vacuum between them and the same overall permittivities. That includes a dipole across the nearest gap between layers, whose size was matched to the far atoms' potentials. None of the tests against measurements used the slabs. Of the structures in PBEsol, 36 began from random places, at charges of +1, 0 and −1. Where PBEsol left other forms near the best there, the lowest few were relaxed in r²SCAN+rVV10 too. Last, two in PBEsol began from the best structure of a nearby charge. That stage found no clearly lower state that is counted. Afterwards the best structure was relaxed again in r²SCAN+rVV10 with another net moment: 2 μB at −1. Such starting structures were picked by the spins that a hybrid or a second code had found in a first pass, by close d orbitals, or by the next charge's new spin. That gave no clearly lower state that is counted. With 2 μB at −1 it is lower in the first supercell but higher in the larger one, and isn't counted.", "Each layer's mean position in its plane was held, since in a supercell one defect can make whole layers slide, as it couldn't in a large crystal.", "Only the nearest neighbours are listed, so longer bonds may be left out.", "Every value leaves out spin–orbit coupling, which in r²SCAN+rVV10 hardly changes the host's gap.", "The host was relaxed with its symmetry kept. On a coarser k-mesh that both codes took, VASP's gap with the supercell's PAW files differs from our DFT code's in HSE06 by −0.001 eV (−0.1%), and in DD-RSH-CAM by +0.014 eV (+1.0%).", "DD-RSH-CAM's share of exact exchange comes from the electronic permittivity in r²SCAN, and wasn't made self-consistent. Fitted to the screening in the random-phase approximation on r²SCAN's bands, its inverse range is 1.35 Å⁻¹.", "The search can still miss a lower structure. In 91 settled defects of a random sample, twelve further random starting structures at each charge that they held lowered the least energy at some Fermi level by over 0.1 eV in 11, in r²SCAN's first supercell. The median of those falls was 0.4 eV (17% of the gap), and the largest 1.9 eV. Counting unstable charges too, 27 of 424 states fell by over 0.1 eV. This record's values include no such further random structures.", "To scale any error here, 0.1 eV is 7.2% of this crystal's gap in HSE06. The tests and other runs of ours that the methods' notes cite mostly used earlier builds of the programs."], "on r²SCAN+rVV10": ["Aligned by the mean electrostatic potential, HSE06's valence-band top lies 0.24 eV below r²SCAN+rVV10's, and its conduction-band bottom 0.18 eV above r²SCAN+rVV10's, whose gap is 0.98 eV with the supercell's settings. Unless it is said below, a deep level stays put while those edges move, so its depth changes by that edge's shift.", "With r²SCAN+rVV10, VASP also relaxed the states that are stable or nearly so in a larger supercell, of 114 atoms whose images lie 14.4 Å apart, and corrected them likewise. That changed their energies by +0.01 eV at +1, +0.03 eV at 0, +0.06 eV at 0 with the electron trapped, +0.05 eV at 0 with the electron trapped in another way and −0.14 eV at −1. In that cell they and the perfect crystal were last relaxed with four k-points in place of one, which by itself changed their energies by up to 0.09 eV, except that a state with a trapped or a widely spread carrier kept one, and takes that change from a state without it. The results include those changes, while the structures and the relaxation that follows a capture are the first cell's. Any other charge takes the change of the nearest one that was repeated without a trapped carrier. Counting from the valence-band top, the first cell alone gave (+1/0) at 1.09 eV. A still larger cell might move (0/−1) by up to as much again, either way.", "At a charge of +1, it has 3 Mo at 1.91 Å. At a charge of 0, with one unpaired electron and 55% of the atoms' spin on one Mo, it has 3 Mo at 1.90 to 2.05 Å. At a charge of −1, it has 2 Mo at 1.85 Å.", "At a charge of 0 the defect can capture a hole from the valence-band top, which frees 1.10 eV. The atoms then move, by 1.8 amu^½ Å in mass-weighted distance, and give 0.14 eV to phonons, so the emission peaks at 0.96 eV. By the forces that set off that motion, the phonons' mean energy is 26 meV, and so the Huang–Rhys factor is 5.4. That makes the band 0.14 eV wide at half its height in the cold, and 0.21 eV at 300 K. The two states' parabolas cross 1.6 eV up, which is the classical barrier to capture without light. Any error in HSE06's gap passes into these energies. Stiff modes rule the phonons' mean energy, so the Huang–Rhys factor is a lower bound. In our tests of an earlier version of this method in GaN, emission peaks were 0.15 to 0.9 eV too low, or 4 to 26% of its gap.", "H₂ is taken as no richer than at 1000 K and 1 bar, and all else is at 0 K.", "The level (0/−1) lies inside r²SCAN's own conduction band, and would leave the gap if it moved with that edge to HSE06's. The level (0/−1) lies so near the conduction-band bottom that the charge −1 may not be stable.", "The chemical potentials rest on energies at 0 K in r²SCAN+rVV10, by our DFT code, of the elements, the host and any competing phases, each relaxed within its symmetry and searched for lower magnetic states in small cells. Those phases were picked from lists of known and predicted crystals by earlier calculations and learned potentials' estimates, so one may have been missed. Unmeasured cells that seem to be only the host with a little of the guest weren't counted."], "on HSE06": ["Our DFT code then relaxed the perfect cell and four of the defect's structures in HSE06, on the same lattice but without dispersion forces. The perfect cell's atoms moved by up to 0.02 Å, which gained 0.16 eV, and the defect's structures were given the same moves beforehand. The valence-band top and the gap of 1.41 eV are HSE06's by our DFT code for the crystal's own cell, whose atoms were relaxed likewise, but on a k-mesh and with its symmetry kept. That widened the gap by 0.02 eV.", "At each structure's end our DFT code searched for a lower electronic state, with the net spin free. The atoms were held in that search, so it can miss a state that is lower only once they have moved. At a charge of −1 the state that counts is that search's, with opposed moments and no net spin, and lies 0.06 eV below the state with no net spin from which the search began, which is part of its gain on relaxing.", "With r²SCAN+rVV10, VASP also relaxed the states that are stable or nearly so in a larger supercell, of 114 atoms whose images lie 14.4 Å apart, and corrected them likewise. That changed their energies by +0.01 eV at +1, +0.03 eV at 0 and −0.14 eV at −1. In that cell they and the perfect crystal were last relaxed with four k-points in place of one, which by itself changed their energies by up to 0.09 eV, except that a state with a trapped or a widely spread carrier kept one, and takes that change from a state without it. HSE06 wasn't run in that cell, and its energies at those charges are given the same changes. A still larger cell might move a level by up to as much again, either way. Any other charge takes the change of the nearest one that was repeated without a trapped carrier. Where its own electron is spread and not trapped, that state takes the change of the one without it.", "As the Fermi level rises through the gap, the defect's charge goes from +1 to 0, then −1. (+1/0) lies 0.99 eV above the valence-band top and 0.43 eV below the conduction-band bottom. (0/−1) lies 1.34 eV above the valence-band top and 0.08 eV below the conduction-band bottom.", "Counting from the valence-band top, the study from r²SCAN+rVV10's energies, in HSE06's gap of 1.39 eV on r²SCAN's structure, has (+1/0) at 1.10 eV; (0/−1) at 1.35 eV.", "At a charge of +1, it has 3 Mo at 1.91 Å. At a charge of 0, with one unpaired electron and 62% of the atoms' spin on one Mo, it has 2 Mo at 1.82 Å. At a charge of −1, it has 2 Mo at 1.79 to 1.86 Å.", "The defect's own relaxation in HSE06 gained 0.00 eV at +1, 0.05 eV at 0 and 0.13 eV at −1.", "From H₂ gas at 1000 K and 1 bar, whatever else that would form, H⁺ costs 0.98 eV with the Fermi level at the valence-band top.", "At a charge of 0 the defect can capture a hole from the valence-band top, which frees 0.99 eV. The atoms then move, by 3.0 amu^½ Å in mass-weighted distance, and give 0.38 eV to phonons, so the emission peaks at 0.61 eV. By the forces that set off that motion, the phonons' mean energy is 42 meV, and so the Huang–Rhys factor is 9.0. That makes the band 0.30 eV wide at half its height in the cold, and 0.36 eV at 300 K. The two states' parabolas cross 0.24 eV up, which is the classical barrier to capture without light. Any error in HSE06's gap passes into these energies. Stiff modes rule the phonons' mean energy, so the Huang–Rhys factor is a lower bound. This hybrid's light, as it's calculated here, wasn't checked against measurement.", "The level (0/−1) lies so near the conduction-band bottom that the charge −1 may not be stable."], "on DD-RSH-CAM": ["Our DFT code then relaxed the perfect cell and four of the defect's structures in DD-RSH-CAM, on the same lattice but without dispersion forces. The perfect cell's atoms moved by up to 0.02 Å, which gained 0.14 eV, and the defect's structures were given the same moves beforehand. The valence-band top and the gap of 1.38 eV are DD-RSH-CAM's by our DFT code for the crystal's own cell, whose atoms were relaxed likewise, but on a k-mesh and with its symmetry kept. That widened the gap by 0.02 eV. DD-RSH-CAM's share of exact exchange falls from 100% at short range to 8% at long range, which is the inverse of the crystal's electronic permittivity, and is half way between at 0.4 Å. Where a band edge is made of d levels whose shell isn't full, DD-RSH-CAM's gap can be far too wide: by 1 to 3 eV in the monoxides from MnO to NiO (Liu et al., 2020, J. Phys.: Condens. Matter 32, 015502). In our tests it is 0.7 eV too wide in TiO₂, whose shell is empty, and in LiCoO₂, whose cobalt has no moment, it is 6.5 eV where HSE06 gives 4.2.", "At each structure's end our DFT code searched for a lower electronic state, with the net spin free. The atoms were held in that search, so it can miss a state that is lower only once they have moved. At a charge of −1 the state that counts is that search's, with opposed moments and no net spin, and lies 0.12 eV below the state with no net spin from which the search began, which is part of its gain on relaxing.", "With r²SCAN+rVV10, VASP also relaxed the states that are stable or nearly so in a larger supercell, of 114 atoms whose images lie 14.4 Å apart, and corrected them likewise. That changed their energies by +0.01 eV at +1, +0.03 eV at 0 and −0.14 eV at −1. In that cell they and the perfect crystal were last relaxed with four k-points in place of one, which by itself changed their energies by up to 0.09 eV, except that a state with a trapped or a widely spread carrier kept one, and takes that change from a state without it. DD-RSH-CAM wasn't run in that cell, and its energies at those charges are given the same changes. A still larger cell might move a level by up to as much again, either way. Any other charge takes the change of the nearest one that was repeated without a trapped carrier. Where its own electron is spread and not trapped, that state takes the change of the one without it.", "As the Fermi level rises through the gap, the defect's charge goes from +1 to 0, then −1. (+1/0) lies 0.96 eV above the valence-band top and 0.43 eV below the conduction-band bottom. (0/−1) lies 1.29 eV above the valence-band top and 0.09 eV below the conduction-band bottom.", "Counting from the valence-band top, the study from r²SCAN+rVV10's energies, in HSE06's gap of 1.4 eV, has (+1/0) at 1.10 eV; (0/−1) at 1.35 eV. That puts (+1/0) 0.29 eV and (0/−1) 0.04 eV below HSE06's conduction-band bottom.", "At a charge of +1, it has 3 Mo at 1.91 Å. At a charge of 0, with one unpaired electron and 62% of the atoms' spin on one Mo, it has 2 Mo at 1.82 Å. At a charge of −1, it has 2 Mo at 1.78 to 1.87 Å.", "The defect's own relaxation in DD-RSH-CAM gained 0.00 eV at +1, 0.04 eV at 0 and 0.16 eV at −1.", "From H₂ gas at 1000 K and 1 bar, whatever else that would form, H⁺ costs 0.98 eV with the Fermi level at the valence-band top.", "At a charge of 0 the defect can capture a hole from the valence-band top, which frees 0.96 eV. The atoms then move, by 2.9 amu^½ Å in mass-weighted distance, and give 0.36 eV to phonons, so the emission peaks at 0.60 eV. By the forces that set off that motion, the phonons' mean energy is 42 meV, and so the Huang–Rhys factor is 8.6. That makes the band 0.29 eV wide at half its height in the cold, and 0.35 eV at 300 K. The two states' parabolas cross 0.25 eV up, which is the classical barrier to capture without light. Any error in DD-RSH-CAM's gap passes into these energies. Stiff modes rule the phonons' mean energy, so the Huang–Rhys factor is a lower bound. This hybrid's light, as it's calculated here, wasn't checked against measurement.", "The level (0/−1) lies so near the conduction-band bottom that the charge −1 may not be stable."]}, "run_times": ["HSE06 single point, with a search for lower states, in our DFT code, 2 runs (54 to 55 atoms): 218 to 2,415 s each on 8 vCPUs (AMD EPYC, Intel Xeon).", "HSE06 relaxation, with a search for lower states, in our DFT code, 6 runs (54 to 55 atoms): 752 to 3,629 s each on 8 vCPUs (AMD EPYC, Intel Xeon).", "HSE06 band edges of the host in our DFT code, 2 runs (6 atoms): 9 to 19 s each on 16 vCPUs (AMD EPYC, Intel Xeon).", "HSE06 relaxation of the host's own cell in our DFT code (6 atoms): 10 s on 8 vCPUs (AMD EPYC).", "DD-RSH-CAM single point, with a search for lower states, in our DFT code, 2 runs (54 to 55 atoms): 591 to 1,150 s each on 8 vCPUs (AMD EPYC, Intel Xeon).", "DD-RSH-CAM relaxation, with a search for lower states, in our DFT code, 6 runs (54 to 55 atoms): 788 to 3,750 s each on 8 vCPUs (Intel Xeon).", "DD-RSH-CAM band edges of the host in our DFT code, 2 runs (6 atoms): 12 to 29 s each on 16 vCPUs (Intel Xeon).", "DD-RSH-CAM relaxation of the host's own cell in our DFT code (6 atoms): 13 s on 8 vCPUs (AMD EPYC).", "HSE06 single point of a reference in our DFT code (2 atoms): 5 s on 8 vCPUs (AMD EPYC).", "DD-RSH-CAM single point of a reference in our DFT code (2 atoms): 7 s on 8 vCPUs (AMD EPYC).", "r²SCAN+rVV10 single point, with a search for lower states, in our DFT code, 4 runs (54 to 55 atoms): 181 to 641 s each on 8 vCPUs (Intel Xeon).", "r²SCAN+rVV10 single point of a reference in our DFT code (2 atoms): 4 s on 8 vCPUs (AMD EPYC).", "G₀W₀ of the host in our DFT code (6 atoms): 8 s on 16 vCPUs (AMD EPYC).", "G₀W₀ of a doped supercell in our DFT code, 2 runs (55 atoms): 152 to 167 s each on 16 vCPUs (Intel Xeon)."]}